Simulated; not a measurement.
{"formula": "Ag7CoF12", "space_group": "P-1", "property": "Bader charges", "method": {"name": "r²SCAN+U (U = 2.3 eV on Co), with Bader's analysis of the density", "program": "our DFT code", "known_error": "In our tests on over 100 crystals, our DFT code's and VASP's mean charges of an element differed by 0.01 e in the median, and by about 0.3 e at most, in perchlorates, where our DFT code's match a calculation with all the electrons."}, "notes": ["Sites are numbered by element in the order of the structure's list, and are given only where an element's atoms differ by 0.05 e or more.", "A Bader charge is not an oxidation state: in a salt it's usually smaller, and in an alloy it also counts how the atoms share the space.", "Our own script averages the atoms' charges, and gives any maximum of the density on a bond between two like atoms of a non-metal or metalloid to those atoms.", "The remaining notes are on the crystal's structure and ground state.", "r²SCAN+U can choose the wrong magnetic order, or give one to a crystal that really has none.", "With a U, an order of the d orbitals can distort a crystal far more than it really does."], "caution": "The crystal's structure or ground state is in some doubt; see the notes after the results.", "structure": {"cell": {"a": 5.446, "b": 7.065, "c": 8.216, "alpha": 71.45, "beta": 85.56, "gamma": 68.27}, "sites": [["Ag", "1a", 0, 0, 0], ["Ag", "2i", 0.2287, 0.51, 0.878], ["Ag", "2i", 0.2797, 0.4828, 0.3759], ["Ag", "2i", 0.4332, 0.0383, 0.7529], ["Co", "1b", 0, 0, 0.5], ["F", "2i", 0.1781, 0.8413, 0.3484], ["F", "2i", 0.2285, 0.1562, 0.4296], ["F", "2i", 0.2311, 0.4112, 0.6598], ["F", "2i", 0.257, 0.1932, 0.0301], ["F", "2i", 0.2576, 0.8003, 0.6928], ["F", "2i", 0.2668, 0.623, 0.085]], "relaxed_in": "r²SCAN+U (U = 2.3 eV on Co)", "starting_structure": "a calculated one from the Alexandria database"}, "values": {"mean_charges_e": {"Ag": 0.93, "Co": 1.95, "F": -0.71}, "charges_of_unlike_sites_e": {"Ag1": 0.81, "Ag2": 1.11, "Ag3": 0.92, "Ag4": 0.83}, "mean_basin_volumes_Å3": {"Ag": 17.3, "Co": 7.3, "F": 12.5}}, "ground_state": {"method": "r²SCAN+U", "program": "our DFT code", "energy_above_hull_meV_per_atom": 8, "magnetic_order": "ferrimagnetic", "kind_of_order_is_decided_in_this_method": false}, "notes_on_the_results": {"notes": ["The remaining notes are on the crystal's structure and ground state.", "The crystal's relaxation moved far from the starting structure.", "The crystal's relaxation began in space group R-3 with 20 atoms in the primitive cell, and didn't keep that symmetry.", "The magnetic order is undecided, since the lowest states are too close to rank with confidence.", "The crystal has moments on Ag, which has no U, and in our tests on such compounds so narrow a gap in r²SCAN+U was typically a seventh of HSE06's."]}, "run_times": {"this_property": ["Our DFT code, r²SCAN+U single point with Bader charges (20 atoms, 144 k-points, spin-polarised): 2.1 min on 16 vCPUs (AMD EPYC)."]}}